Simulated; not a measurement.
{"formula": "K4CaU3O12", "space_group": "Im-3m", "property": "infrared spectrum", "method": {"name": "r²SCAN, from the harmonic vibrations at Γ and the Born charges", "program": "dft", "known_error": "In our tests of r²SCAN on 200 measured infrared and Raman lines of 41 crystals, half of the frequencies were within 1.6% and nine in ten within 7%, soft ones worst, but no intensity was compared with a measurement."}, "notes": ["Only a few kinds of bond are examined in naming a mode's motion, so it may also stretch others.", "The lines are at their harmonic, transverse frequencies, and a negative one is imaginary. Stability away from Γ wasn't calculated. Intensities are areas, averaged over directions and for a mole of the formula as it's written. A relative one has the largest as 100, and is null where symmetry forbids the line. Only the main shares of the kinetic energy are given.", "In our test on UO₂F₂, two programs' U–O stretches differed by 5 to 7%.", "The values leave out spin–orbit coupling.", "The remaining notes are on the crystal's structure and ground state.", "Where empty 5f levels set the gap, that in r²SCAN can be far narrower than a hybrid functional's, and we haven't tested it against measurement.", "With spin–orbit coupling a gap in r²SCAN is usually too narrow, so it needn't be nearer the real one than the gap without."], "caution": "Some of these results are doubtful; see the notes after them.", "structure": {"cell": {"a": 8.602}, "sites": [["K", "8c", 0.25, 0.25, 0.25], ["Ca", "2a", 0, 0, 0], ["U", "6b", 0, 0.5, 0.5], ["O", "12d", 0.25, 0, 0.5], ["O", "12e", 0.2734, 0, 0]], "relaxed_in": "r²SCAN", "starting_structure": "a measured one from the Crystallography Open Database"}, "values": {"infrared_active_lines": 8, "strongest_line_cm-1": 464, "its_intensity_km_per_mol": 13219, "total_intensity_km_per_mol": 23008, "highest_polar_longitudinal_frequency_cm-1": 755, "lines": [{"frequency_cm-1": -21, "symmetry": "T1g", "relative_intensity": null, "raman_active": false, "kinetic_energy": "O 100%"}, {"frequency_cm-1": 93, "symmetry": "A2u", "relative_intensity": null, "raman_active": false, "kinetic_energy": "K 100%"}, {"frequency_cm-1": 97, "symmetry": "T1u", "relative_intensity": 1, "raman_active": false, "kinetic_energy": "K 89%"}, {"frequency_cm-1": 102, "symmetry": "T1u", "relative_intensity": 0, "raman_active": false, "kinetic_energy": "U 81%"}, {"frequency_cm-1": 111, "symmetry": "Eu", "relative_intensity": null, "raman_active": false, "kinetic_energy": "K 100%"}, {"frequency_cm-1": 112, "symmetry": "T2u", "relative_intensity": null, "raman_active": false, "kinetic_energy": "K 89%"}, {"frequency_cm-1": 120, "symmetry": "T1u", "relative_intensity": 4, "raman_active": false, "kinetic_energy": "K 83%"}, {"frequency_cm-1": 170, "symmetry": "T2u", "relative_intensity": null, "raman_active": false, "kinetic_energy": "U 50%, O 44%"}, {"frequency_cm-1": 180, "symmetry": "T2g", "relative_intensity": null, "raman_active": true, "kinetic_energy": "O 100%"}, {"frequency_cm-1": 208, "symmetry": "T2u", "relative_intensity": null, "raman_active": false, "kinetic_energy": "O 100%"}, {"frequency_cm-1": 210, "symmetry": "T1u", "relative_intensity": 0, "raman_active": false, "kinetic_energy": "Ca 51%, O 46%"}, {"frequency_cm-1": 252, "symmetry": "A2g", "relative_intensity": null, "raman_active": false, "kinetic_energy": "O 100%", "motion": "stretches U–O"}, {"frequency_cm-1": 255, "symmetry": "T1u", "relative_intensity": 31, "raman_active": false, "kinetic_energy": "O 75%"}, {"frequency_cm-1": 256, "symmetry": "T1g", "relative_intensity": null, "raman_active": false, "kinetic_energy": "O 100%"}, {"frequency_cm-1": 268, "symmetry": "T1u", "relative_intensity": 0, "raman_active": false, "kinetic_energy": "O 57%, Ca 25%"}, {"frequency_cm-1": 296, "symmetry": "T2u", "relative_intensity": null, "raman_active": false, "kinetic_energy": "O 56%, U 39%"}, {"frequency_cm-1": 336, "symmetry": "T2g", "relative_intensity": null, "raman_active": true, "kinetic_energy": "O 100%"}, {"frequency_cm-1": 459, "symmetry": "Eg", "relative_intensity": null, "raman_active": true, "kinetic_energy": "O 100%", "motion": "stretches U–O"}, {"frequency_cm-1": 464, "symmetry": "T1u", "relative_intensity": 100, "raman_active": false, "kinetic_energy": "O 97%", "motion": "stretches U–O"}, {"frequency_cm-1": 645, "symmetry": "T1u", "relative_intensity": 36, "raman_active": false, "kinetic_energy": "O 88%", "motion": "stretches U–O"}, {"frequency_cm-1": 732, "symmetry": "A1g", "relative_intensity": null, "raman_active": true, "kinetic_energy": "O 100%", "motion": "stretches U–O"}, {"frequency_cm-1": 794, "symmetry": "Eg", "relative_intensity": null, "raman_active": true, "kinetic_energy": "O 100%", "motion": "stretches U–O"}]}, "ground_state": {"method": "r²SCAN", "program": "dft", "energy_above_hull_meV_per_atom": 0, "magnetic_order": "none"}, "notes_on_the_results": {"notes": ["By symmetry, the optical modes are A1g + 2Eg + 2T2g, seen in Raman spectra alone; 8T1u, seen in infrared spectra alone; and A2g + A2u + Eu + 2T1g + 4T2u, seen in neither.", "The Born charges, as means over directions and each element's atoms, are 1.18 for K, 3.16 for Ca, 6.58 for U and −2.30 for O. A line's dipole needn't follow from the mean Born charges, since their principal values run from −6.17 to −0.87 for O. A flat surface's strongest phonon polariton, at which the permittivity is −1, lies at 725 cm⁻¹, and most of its motion is that of lines of higher frequency than the one at 464 cm⁻¹.", "The lowest vibration at Γ, at 21i cm⁻¹, is too near zero to tell whether the crystal would distort."]}, "run_times": {"this_property": ["r²SCAN DFPT Γ-point phonons, permittivity and Born charges with their ground state (20 atoms, 4×4×4 k-mesh, 4×4×4 k-mesh for the field's response in a reduced basis): 4.0 min on 16 vCPUs (AMD EPYC)."]}}